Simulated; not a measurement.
{"formula": "BaAuTeF", "space_group": "P4/nmm", "property": "band gap under pressure", "method": {"name": "r²SCAN+rVV10, from cells of slightly less and more volume with the shape and atoms relaxed, at 0 K", "program": "dft", "known_error": "In our tests of r²SCAN on nine mostly stiff crystals without moments, the gap's dE/d ln V was on average 1.0 eV from the measured one and its dE/dP 7 meV per GPa, though a soft crystal's error per GPa can be many times that."}, "notes": ["The slopes leave out spin–orbit coupling, which can change them.", "The remaining notes are on the crystal's structure and ground state.", "Without spin–orbit coupling, a narrow gap in r²SCAN+rVV10 of a compound of Sb, Te, Hg or Tl can be too wide as well as too narrow."], "caution": "Some of these results are doubtful; see the notes after them.", "values": {"gap_slope_with_pressure_meV_per_GPa": -37.8, "gap_slope_with_log_volume_eV": 1.97, "least_direct_gap_slope_with_log_volume_eV": 1.97, "hydrostatic_bulk_modulus_GPa": 52.0}, "structure": {"origin_choice": 2, "cell": {"a": 4.563, "c": 9.161}, "sites": [["Ba", "2c", 0.25, 0.25, 0.3486], ["Au", "2a", 0.75, 0.25, 0], ["Te", "2c", 0.25, 0.25, 0.8128], ["F", "2b", 0.75, 0.25, 0.5]], "relaxed_in": "r²SCAN+rVV10", "starting_structure": "a calculated one from the Alexandria database"}, "ground_state": {"method": "r²SCAN+rVV10", "program": "dft", "energy_above_hull_meV_per_atom": 56, "band_gap_eV": 0.88, "band_gap_with_spin_orbit_eV": 0.83, "magnetic_order": "none"}, "notes_on_the_results": {"notes": ["With 2% less and more volume (steps of 0.02 in ln V), and the shape and atoms relaxed, the pressure changes by +1.09 and −0.99 GPa, which is a bulk modulus of 52.0 GPa. Each 1% of volume changes a by 0.15% and c by 0.70%.", "The r²SCAN+rVV10 gap changes by −40 meV when squeezed and by +39 meV when stretched, so dE/d ln V is 1.97 eV and dE/dP is −37.8 meV per GPa.", "The gap stays direct, so the least direct gap has nearly the same slope.", "A small strain leads to a lower energy, so the structure may be unstable, and these results are for it with its symmetry kept."]}, "run_times": {"this_property": ["r²SCAN+rVV10 relaxation in a fixed cell, 5 runs (8 atoms, 192 k-points): from 6 s (1 step) to 12 s (3 steps) on 16 vCPUs, summing to 42 s.", "r²SCAN+rVV10 single point with band energies, 3 runs (8 atoms, 128 k-points, bands at 30 k-points): 11 to 12 s each on 4 vCPUs (AMD EPYC), summing to 34 s.", "Together these used 13 vCPU-minutes."]}}